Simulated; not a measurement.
{"formula": "NaB15", "space_group": "I2_12_12_1", "property": "electric field gradients and quadrupole couplings", "method": {"name": "r²SCAN", "program": "dft", "known_error": "In our tests on 74 crystals, 83 quadrupole couplings of various elements lay typically 10% from the measured ones, and within 25% four times in five, though small ones can be far off."}, "notes": ["The gradients are for atoms at rest. Vzz is the tensor's principal value of largest size. A coupling is the size of eQVzz/h, for the isotope's tabulated quadrupole moment Q (Stone, IAEA, INDC(NDS)-0833, 2021). A site's number counts its element's sites in the structure's order.", "The remaining notes are on the crystal's structure and ground state.", "The gap in r²SCAN is typically 20 to 30% too narrow, by our tests."], "caution": "Some of these results are doubtful; see the notes after them.", "values": {"sites": {"Na": {"Vzz_1e21_V_per_m2": 1.1, "asymmetry": 0.52, "isotope": "23Na", "quadrupole_coupling_size_MHz": 2.78, "highest_NQR_line_MHz": 1.45}, "B1": {"Vzz_1e21_V_per_m2": 1.73, "asymmetry": 0.93, "Vzz_axis": "along c", "isotope": "11B", "quadrupole_coupling_size_MHz": 1.7, "highest_NQR_line_MHz": 0.967}, "B2": {"Vzz_1e21_V_per_m2": -0.93, "asymmetry": 0.35, "Vzz_axis": "towards a neighbouring B", "isotope": "11B", "quadrupole_coupling_size_MHz": 0.909, "highest_NQR_line_MHz": 0.463}, "B3": {"Vzz_1e21_V_per_m2": -0.99, "asymmetry": 0.34, "Vzz_axis": "towards a neighbouring B", "isotope": "11B", "quadrupole_coupling_size_MHz": 0.97, "highest_NQR_line_MHz": 0.494}, "B4": {"Vzz_1e21_V_per_m2": -1.15, "asymmetry": 0.25, "Vzz_axis": "towards a neighbouring B", "isotope": "11B", "quadrupole_coupling_size_MHz": 1.13, "highest_NQR_line_MHz": 0.572}, "B5": {"Vzz_1e21_V_per_m2": -0.9, "asymmetry": 0.73, "Vzz_axis": "towards a neighbouring B", "isotope": "11B", "quadrupole_coupling_size_MHz": 0.879, "highest_NQR_line_MHz": 0.477}, "B6": {"Vzz_1e21_V_per_m2": -0.75, "asymmetry": 0.68, "Vzz_axis": "at 42° to its shortest bond (to B)", "isotope": "11B", "quadrupole_coupling_size_MHz": 0.734, "highest_NQR_line_MHz": 0.394}, "B7": {"Vzz_1e21_V_per_m2": -1.27, "asymmetry": 0.75, "Vzz_axis": "towards a neighbouring B", "isotope": "11B", "quadrupole_coupling_size_MHz": 1.25, "highest_NQR_line_MHz": 0.681}, "B8": {"Vzz_1e21_V_per_m2": -0.86, "asymmetry": 0.29, "Vzz_axis": "at 78° to its shortest bond (to B)", "isotope": "11B", "quadrupole_coupling_size_MHz": 0.84, "highest_NQR_line_MHz": 0.426}}}, "structure": {"cell": {"a": 5.691, "b": 8.214, "c": 10.393}, "sites": [["Na", "4b", 0.25, 0.1491, 0], ["B", "4c", 0, 0.25, 0.3649], ["B", "8d", 0.004, 0.4611, 0.3325], ["B", "8d", 0.022, 0.047, 0.6709], ["B", "8d", 0.081, 0.3391, 0.8108], ["B", "8d", 0.0947, 0.3375, 0.191], ["B", "8d", 0.2319, 0.3368, 0.6601], ["B", "8d", 0.2384, 0.4684, 0.9172], ["B", "8d", 0.2413, 0.1368, 0.4133]], "relaxed_in": "r²SCAN", "starting_structure": "a calculated one from the Open Quantum Materials Database"}, "ground_state": {"method": "r²SCAN", "program": "dft", "energy_above_hull_meV_per_atom": 0, "magnetic_order": "none"}, "notes_on_the_results": {"notes": ["By Löwdin's projections, B1's p orbital along the axis of Vzz holds 0.59 electrons, and the two across it 0.80 each on average; B4's p orbital along the axis of Vzz holds 0.92 electrons, and the two across it 0.76 each on average; B7's p orbital along the axis of Vzz holds 0.93 electrons, and the two across it 0.74 each on average. These counts move charge from anions to cations, so they compare only between sites with like neighbours, and to about 0.03 electron. In our tests such counts followed large changes of a gradient, but not always those of about 10%.", "Where the asymmetry is near 1, Vzz's sign and axis say little."]}, "run_times": {"this_property": ["r²SCAN single point with electric field gradients (32 atoms, 192 k-points): 9 s on 16 vCPUs (Intel Xeon).", "r²SCAN single point (32 atoms, 192 k-points): 18 s on 16 vCPUs (Intel Xeon).", "Together these used 7.2 vCPU-minutes."]}}